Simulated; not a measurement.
{"formula": "MnSe", "space_group": "Fm-3m", "property": "quasiparticle band gap", "method": {"name": "G₀W₀ from r²SCAN, without phonons or spin–orbit coupling, but for the values that name the coupling", "program": "VASP 6.6.1", "known_error": "In our tests on 16 magnetic insulators of 3d metals, G₀W₀ from r²SCAN missed the measured gap, mostly an optical one, by 0.35 eV on average and by 1.1 at worst, and was usually too narrow."}, "notes": ["Whether the gap is direct is judged in the zone of the magnetic cell, which is twice as large as the crystal's primitive cell and folds its bands.", "VASP gives the quasiparticle levels, in the ground state's magnetic order, and our own scripts extrapolate them in k-points and basis and interpolate them between k-points.", "The remaining notes are on the crystal's structure and ground state.", "A real form can lie above another if it is made at high pressure or temperature. DFT can also misrank two forms, as r²SCAN puts rutile above anatase, and hcp Co above bcc.", "The competing phase MnSe in space group F-43m has its ions in tetrahedra, and isn't the usual form, which is rock salt.", "r²SCAN can choose the wrong magnetic order, or give one to a crystal that really has none."], "structure": {"cell": {"a": 5.423}, "sites": [["Mn", "4a", 0, 0, 0], ["Se", "4b", 0.5, 0.5, 0.5]], "relaxed_in": "r²SCAN", "starting_structure": "a measured one from the Crystallography Open Database"}, "values": {"band_gap_eV": 2.41, "gap_type": "indirect", "least_direct_gap_eV": 2.88, "numerical_error_eV": 0.08, "band_gap_with_spin_orbit_eV": 2.33, "band_gap_in_r²SCAN_eV": 1.51, "quasiparticle_weight_at_valence_top": 0.76, "quasiparticle_weight_at_conduction_bottom": 0.77}, "measured": ["Measured: band gap 2.5 eV (NaCl type).", "Measured on MnSe (F-43m): band gap 3.4 eV (film)."], "ground_state": {"method": "r²SCAN", "program": "our DFT code", "energy_above_hull_meV_per_atom": 40, "band_gap_eV": 1.51, "magnetic_order": "antiferromagnetic"}, "notes_on_the_results": {"notes": ["By their charge within the atoms' spheres, the states at the top are 46% Se p and 25% Mn d, and those at the bottom 19% Mn s. At the bottom, most of the charge lies between the spheres. At the k-points that were calculated, the lowest empty level with 35% or more of its charge in d orbitals lies 0.12 eV above the bottom. It has 60% in them, with most on Mn. In r²SCAN a d level is the lowest. In these runs r²SCAN's own gap is 1.51 eV, and these two states lie 1.90 eV apart in it. The electrons' permittivity ε∞, in the RPA on r²SCAN's orbitals, is 10.4 on the finest mesh, and 7.9 on the one before. The quasiparticles' weights Z are 0.76 at the top and 0.77 at the bottom.", "Convergence: meshes of 16 and 32 k-points, with the screening and the empty bands cut off at 100 eV, put the two edge states 2.25 eV apart. Extrapolating the mesh changes that by −0.03 eV, and extrapolating the basis by +0.19 eV. These steps are numerical, and only their sum is G₀W₀'s gap. The basis's effect was found on a coarse mesh, with cutoffs of up to 400 eV, and carried to these states by a fit on their orbitals. The gap's numerical error is about ±0.08 eV, mostly from the k-mesh.", "With spin–orbit coupling and the spins along c, the gap is 2.33 eV and the lowest empty d level lies 0.12 eV above the bottom. The shifts are those of like states in self-consistent r²SCAN+U, at the edges' k-points and others near them in energy. That run has a U of 4 eV, starts from the collinear filling of the d orbitals, and tries no other.", "The remaining notes are on the crystal's structure and ground state.", "The crystal lies 40 meV per atom above another structure of this formula, a measured one (COD 1010117) in space group F-43m."]}, "run_times": {"this_property": ["VASP, G₀W₀@r²SCAN quasiparticle energies with their ground state, 5 runs (4 atoms, spin-polarised): from 47 s (4 k-points, 224 bands, 100 eV screening cutoff) to 8.5 min (4 k-points, 1,488 bands, 400 eV screening cutoff) on 16 vCPUs, summing to 18 min.", "VASP, r²SCAN+U band energies with and without spin–orbit coupling, including ground states in r²SCAN and r²SCAN+U (4 atoms, 4 k-points, spin-polarised): 2.3 min on 16 vCPUs (AMD EPYC).", "Together these used 5.5 vCPU-hours."]}}